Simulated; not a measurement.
{"formula": "Li2FeSiO4", "space_group": "Pnma", "property": "refractive index and optical absorption", "method": {"name": "r²SCAN+U by independent particles, moved to HSE06's gap, without excitons, local fields, phonons or spin–orbit coupling", "program": "dft", "known_error": "We have no test on magnets, and in our tests on 54 other crystals with direct gaps over 1.2 eV, it missed the refractive index measured below the gap by 3% on average."}, "notes": ["In a magnet one shift for all transitions is crude, and those within an ion's own shell, which colour many such crystals, are missing.", "The onsets share the error of HSE06's gap. In our tests on 44 magnetic insulators of 3d metals, HSE06 missed the measured gap, mostly an edge of absorption, by 0.7 eV on average, and was usually too wide.", "The remaining notes are on the crystal's structure and ground state.", "In our tests on oxides, the gap in r²SCAN with a U missed measured ones by 0.5 eV on average, and was about as often too wide as too narrow.", "r²SCAN+U can choose the wrong magnetic order, or give one to a crystal that really has none."], "caution": "Some of these results are doubtful; see the notes after them.", "values": {"refractive_index_at_long_wavelengths": 1.7, "electronic_permittivity": 2.88, "refractive_index_at_589_nm": 1.72, "refractive_index_at_589_nm_by_polarisation": {"along a": 1.71, "along b": 1.72, "along c": 1.72}, "birefringence_at_long_wavelengths": 0.007, "birefringence_at_589_nm": 0.008, "abbe_number": 44, "onset_of_direct_absorption_at_1_per_μm_eV": 4.09, "onset_above_band_gap_eV": 0.34, "onset_of_direct_absorption_at_10_per_μm_eV": 5.64, "direct_absorption_at_589_nm_per_μm": 0, "efficiency_of_an_ideal_solar_cell_0.5_μm_thick_by_direct_absorption_percent": 0.0}, "structure": {"cell": {"a": 10.585, "b": 6.304, "c": 5.025}, "sites": [["Li", "8d", 0.169, 0.0056, 0.2085], ["Fe", "4c", 0.4167, 0.25, 0.2978], ["Si", "4c", 0.0836, 0.25, 0.6955], ["O", "4c", 0.0912, 0.25, 0.3699], ["O", "4c", 0.435, 0.25, 0.7179], ["O", "8d", 0.1561, 0.0389, 0.8092]], "relaxed_in": "r²SCAN+U (U = 2.5 eV on Fe)", "starting_structure": "a calculated one from the Materials Project"}, "ground_state": {"method": "r²SCAN+U", "program": "dft", "energy_above_hull_meV_per_atom": 6, "magnetic_order": "antiferromagnetic"}, "notes_on_the_results": {"notes": ["Every transition is moved up by 0.64 eV, which makes the least direct gap 3.74 eV, as in HSE06. That is also its band gap.", "The transition across r²SCAN+U's least direct gap is weak: its Kane energy 2|p|²/m is 0.04 eV, as a mean over polarisations (0.12 along a, 0.00 along b and 0.00 along c). The first transition at that point whose mean Kane energy is 1 eV or more lies 2.74 eV higher.", "Direct absorption that is under 1 per μm, but can still matter in a thick piece, begins at the least direct gap of 3.74 eV.", "Some polarisation reaches 1 per μm at 4.05 eV, and each has done so by 4.26 eV. But they don't all reach it at once until 5.34 eV. By axis, it is first reached at 4.05 eV along a, 4.10 eV along b and 4.26 eV along c.", "Up to 11 eV, the mean ε₂, smoothed by 0.1 eV, has peaks of 0.18 at 4.3 eV and 1.8 at 6.8 eV.", "The order of its spins splits polarisations that the given structure makes alike, so the spread of the onsets is unsure, and the birefringence may owe something to that order.", "The remaining notes are on the crystal's structure and ground state.", "The crystal lies 6 meV per atom above another structure of this formula, one from the Materials Project in space group Pnma too but with its atoms arranged differently.", "The lowest calculated mixture of competing phases rests on the fitted energy of Fe, with which that metal's compounds are usually off by 0.1 eV for each of its atoms, and seldom by over 0.3. Alloys and other metal-rich compounds of Fe are left out in r²SCAN+U, and one of them might lower the mixture."]}, "run_times": {"this_property": ["HSE06 single point with band energies (64 atoms, 8 k-points, bands at 4 k-points, spin-polarised): 72 s on 32 vCPUs (AMD EPYC).", "r²SCAN+U single point with independent-particle optics (64 atoms, 60 k-points, 30-point k-mesh for the optics, 399 bands, k·p interpolation between the k-points, spin-polarised): 3.7 min on 16 vCPUs (AMD EPYC).", "r²SCAN+U single point with independent-particle optics (64 atoms, 60 k-points, 1 k-point for the optics, 131 empty bands, spin-polarised): 1.9 min on 16 vCPUs (AMD EPYC).", "Together these used 2.1 vCPU-hours."]}}